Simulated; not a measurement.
{"formula": "LiCuGeS3", "space_group": "P2_1/m", "property": "band gap", "method": {"name": "HSE06, without phonons or spin–orbit coupling, but for the values that name the coupling", "program": "dft", "known_error": "In our tests on 80 compounds of Cu or Ag, HSE06 missed the measured gap by 0.35 eV on average, and was usually too narrow."}, "notes": ["Coordinates of k are in the reciprocal axes of the conventional cell."], "structure": {"cell": {"a": 6.32, "b": 3.653, "c": 10.193, "beta": 95.27}, "sites": [["Li", "2e", 0.0166, 0.25, 0.231], ["Cu", "2e", 0.6556, 0.25, 0.9836], ["Ge", "2e", 0.4024, 0.25, 0.7122], ["S", "2e", 0.2412, 0.25, 0.8986], ["S", "2e", 0.7412, 0.25, 0.7703], ["S", "2e", 0.7336, 0.25, 0.4049]], "relaxed_in": "r²SCAN+rVV10", "starting_structure": "a calculated one from the Alexandria database"}, "values": {"band_gap_eV": 1.12, "gap_type": "direct", "valence_top_at": "zone-boundary point k = (0.5, 0, −0.5)", "conduction_bottom_at": "zone-boundary point k = (0.5, 0, −0.5)", "least_direct_gap_eV": 1.12, "band_gap_with_spin_orbit_eV": 1.12}, "ground_state": {"method": "r²SCAN+rVV10", "program": "dft", "energy_above_hull_meV_per_atom": 89, "band_gap_eV": 0.33, "magnetic_order": "none"}, "notes_on_the_results": {"notes": ["Spin–orbit coupling doesn't change the gap in r²SCAN on this structure, and so is taken not to change HSE06's."]}, "run_times": {"this_property": ["HSE06 single point with band energies (12 atoms, 72 k-points, bands at 5 k-points): 51 s on 16 vCPUs (Intel Xeon).", "r²SCAN single point, 2 runs (12 atoms): 7 s (40 k-points) and 17 s (150 k-points) on 4 vCPUs (Intel Xeon).", "r²SCAN single point with band energies (12 atoms, 100 k-points, bands at 145 k-points): 12 s on 16 vCPUs (Intel Xeon).", "r²SCAN single point with band energies, 2 runs (12 atoms, 100 k-points): 11 s (bands at 10 k-points) and 13 s (bands at 24 k-points) on 4 vCPUs (Intel Xeon).", "r²SCAN+SOC single point with band energies (12 atoms, 60 k-points, with a search for the band edges over many further k-points): 22 s on 16 vCPUs (Intel Xeon).", "Together these used 26 vCPU-minutes.", "Of these, the runs added for a study of the band edges with spin–orbit coupling (methods run: r²SCAN, r²SCAN+SOC) used 12 vCPU-minutes.", "A calculation may also rest on runs that weren't added for it."]}}